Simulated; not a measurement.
{"formula": "CdSe", "space_group": "P6_3mc", "property": "the elastic constants, and the bulk, shear and Young's moduli", "method": {"name": "small strains, starting from the crystal as relaxed in SCAN", "program": "VASP 6.6.1", "run_in": "SCAN", "as_run": ["VASP strained the relaxed crystal, in SCAN."], "in_general": "The cell is strained slightly along each independent direction, its atoms are relaxed, and the elastic constants are read from the stresses, in the ground state's own method and magnetic order. The moduli are Hill's means for a dense polycrystal at 0 K. They say how a perfect crystal gives at first, and nothing of when it yields or breaks. Our DFT code, VASP or ABINIT gives the forces and stresses, and our own scripts fit the constants to them. Outside our DFT code they also relax the atoms, and they correct VASP's stress for its cutoff."}, "notes": ["VASP strained the relaxed crystal, in SCAN."], "values": {"bulk_modulus_in_GPa": 52, "shear_modulus_in_GPa": 15, "Young's_modulus_in_GPa": 41}, "structure": {"cell": {"a": 4.328, "c": 7.054}, "sites": [["Cd", "2b", "1/3", "2/3", 0], ["Se", "2b", "1/3", "2/3", 0.3762]], "relaxed_in": "SCAN", "starting_structure": "a measured one from the Crystallography Open Database"}, "notes_on_the_results": {"notes": ["Elastic constants in GPa (atoms relaxed under strains of about 1%, x along a and y in the plane of a and b): C₁₁ = 72.9, C₁₂ = 44.3, C₁₃ = 38.6, C₃₃ = 81.6, C₄₄ = 13.3.", "A polycrystal, by Hill's mean: bulk modulus 52.3 GPa, shear modulus 15.0 GPa, Young's modulus 41.1 GPa, Poisson's ratio 0.37."]}, "run_times": {"this_calculation": ["The learned potential PET-OMat, finite-difference Hessian to precondition DFT's relaxation, 5 runs (4 atoms): 9 to 12 s each on 4 vCPUs (Intel Xeon), summing to 53 s.", "VASP, SCAN relaxation in a fixed cell for the elastic constants, 4 runs (4 atoms, 600 k-points): from 65 s (2 steps) to 6.0 min (4 steps) on 16 vCPUs, summing to 11 min.", "VASP, SCAN relaxation in a fixed cell for the elastic constants (4 atoms, 600 k-points, 3 steps): 3.1 min on 4 vCPUs (Intel Xeon).", "Together these used 3.3 vCPU-hours."]}}